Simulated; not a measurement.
{"film": "Rh", "face": "Rh(111)", "precursor": "[RhCl(CO)2]2", "co_reactants": ["O2", "NH3"], "about": "A calculated cycle of thermal atomic layer deposition (ALD), in growth on one face of the film itself, so it says nothing of nucleation on another material. Its values are calculated, and use a measurement only where they say so. The precursor and the process may never have been tried, and volatility wasn't calculated. * marks an adsorbed species, (g) a gas and (s) a solid. Formulas show which atoms are joined, and no multiple bonds.", "caveat": "In rev-vdW-DF2's tests of this slab with Cl, CO and an adatom, a finer k-mesh than the energies' moved an energy of adsorption by up to 0.01 eV (0.6%), a wider cell (where the site was the same) by 0.04 eV (2.1%), and more held layers by 0.06 eV (3.0%), where the percentages are of those energies' mean size. The clean slab has no moment in rev-vdW-DF2, but r²SCAN+rVV10 has a magnetic state that is 3 meV an atom lower, which isn't used.", "series": ["Thermal ALD on Rh(111) with O2 and then NH3, in which the metal's precursor changes", "Thermal ALD on Rh(111) from [RhCl(CO)2]2, in which the co-reactant changes", "Thermal ALD from [RhCl(CO)2]2 and O2 and then NH3, in which the film or its face changes"], "conditions": "[RhCl(CO)2]2 at 10 Pa for 2 s, then O2 at 100 Pa for 10 s, then NH3 at 100 Pa for 10 s, each followed by 5 s in vacuum. Single RhCl(CO)2 units are in equilibrium with larger molecules, which are taken to land as such units with no barrier.", "method": {"slab": "The slab was cut from the crystal at rev-vdW-DF2's lattice (a = 3.811 Å), and is 6.6 Å thick, with its lowest 50% of atoms held.", "dft": "Plane-wave PAW DFT in our DFT code. Each adsorbed fragment and each step was calculated alone on a slab about 11 to 14 Å wide. Learned potentials proposed poses and paths, and rev-vdW-DF2 gave the structures and the adsorbates' harmonic vibrations. r²SCAN+rVV10, optB88-vdW and RPBE are single points on those. optB88-vdW is close kin to rev-vdW-DF2, so their agreement shows little. RPBE has no dispersion, and can leave a molecule unbound on those structures, which acts as a false barrier to its landing, so its kinetics means little for bulky precursors.", "network": "The steps were listed by rule: the loss of each ligand, the scissions of small fragments, chosen transfers of H and of ligands, and the ways to volatile products. A step outside that list may be faster. A metal complex or silane that any of our cycles doses is taken only in the pose in which it lands, even where a step makes it on the face. Some have a form that is lower by 0.2 to about 2 eV, so such a step can be far too slow. No step here joins C* to C2*, which can matter. ", "rates": "Harmonic transition-state theory, on the adsorbates' own modes less a saddle's lowest, with those under 50 cm⁻¹ raised to that, and ideal gases with their full entropy. There's no tunnelling, and equivalent paths count once. Diffusion and a molecule's landing in its adsorbed state are assumed to have no barrier. An atom joins or leaves a solid, with no barrier, as a bare adatom. On a flat face a lone one usually lies well above the solid, so the last ligand may leave more easily at a real step or island. A metal atom can also do so with one of the face's O, as at a kink, and in a further run with one halogen. Either can give etching, which may or may not be real. Where DFT's layers of a compound film's own elements, or of Al or Zn, gather into islands, atoms also pass straight between those and the solids, which can speed etching as well as growth, though a step's values are a lone adatom's. Other atoms first have to leave theirs.", "simulation": "Our own mean-field rate equations, with 15 sites a nm² and nothing fitted to measurements, ran from the clean face for up to 100 cycles. Residues can go on building up for thousands, so even a growth that isn't marked as still changing may later fall, or stop. By-products never return, one with a metal, Si or B but no C or H leaves no faster than its vapour pressure in that functional allows (where it isn't also a reactant, and the calculated solids and 100 Pa of O2 can make it up; RPBE's is often many powers of ten above the others', and can give false etching), and the face keeps its structure. In a cycle, residues stay on top and block the face, and a solid that their chemical potentials favour is only noted. The precursor was also run by itself, on the steps that all its cycles on this face share, and once more with its metal's carbides, nitrides, oxides and phosphides free to grow and one atomic layer of the film within reach. Any carbon of its own can also become graphite, with no barrier, in a third such run, and in no other. In those three its own O, and its N except on a nitride, are crowded as its other fragments are. No other solid has a surface of its own, so the model can miss the growth of an oxide that ends a real window. The cycles ended sooner only where they repeated exactly, or were very slow to integrate. Any others are marked as still changing if their deposit varied by over 5% plus 0.005 atoms a nm² in the last 30, unless they swing. A swing's mean can depend on the time steps. Bare foreign adatoms that are under 1e-20 a site name no solid, unless the face also holds islands of them, or bare carbon chains. A gas whose solids weren't calculated is assumed to have another halide's vapour pressure: RhCl3 takes RhI3's. In rev-vdW-DF2 at 300 °C, 37 pairs of one metal's like chlorides, bromides and iodides, of which at least one was under 100 Pa, differed by a mean 0.8 powers of ten (6% of the free energy of vaporisation), and Mo's and Rh's fluorides by up to 4.", "crowding": "A fragment's binding weakens as in DFT's layers of it, or of one with the same two or more atoms other than H, and steeply beyond the densest, which a small cell can make too sharp for a large ligand. Any other, and NH3, is raised by the layer's spreading pressure times its van der Waals footprint, and if it's volatile by at most its binding. Any attraction in DFT's layers is left out, unless single atoms gather into islands. A gas with a calculated vapour pressure counts as volatile above 1e-4 Pa, a sharp switch that can itself start or stop the growth. Only this cycle's own layers lend their curves, so another cycle on this face may crowd the same fragment differently. A molecule that may lie on top of the layer takes almost no room, so one that evaporates slowly can pile up past a layer. A metal complex's saddle is raised as its reactants are, and any other by the mean of its two sides. There are no hydrogen bonds between unlike species, so NH3 and H2O are hindered too much. In 5678 of our rev-vdW-DF2 calculations of a fragment or a saddle in a layer of another, made after this rule was chosen, the mean rise was 0.52 eV, and 0.80 eV by this rule, whose mean error was 0.50 eV (77% of the rises' mean size). 40% of those layers were of O, CO, Cl or F, and 75% on pure metals. A full layer can jam, since a step's products need their whole size in it, which can give a false lack of growth. Growth can be very sensitive to those sizes: making one residue 7% smaller cut one cycle's a hundredfold, and giving fragments that differ only in H their own sizes, in place of one, moved some onsets by over 200 K, in several functionals alike. The model also assumes that H crowds only H, that bare metal atoms crowd only each other, that a co-reactant's own O, N, halogen, Si, B, Al or Zn species crowd only each other (but for O beside a halide or oxide precursor), and that all the rest crowd each other. In DFT's layers those groups do crowd each other. The assumption stands in for a real layer's defects and for reactions on top of it, so the groups' amounts can add up to more than a real face holds. One further run has a single group."}, "checks_against_measurements": ["This model missed our pass mark against published processes (70% of each outcome right, and temperatures within 50 K, better than guessing their median and 75% in order). So did an earlier version, whose cases guided its changes. It ran at its own doses, on flat faces, and is fitted to no case, but wasn't built blind to any. Growth counted, self-limited or not, at any temperature that the paper tried, unless one foreign solid stayed favoured. The figures are rev-vdW-DF2's. Its new cases are too few for a pass. Of 6 processes that grew the metal, it grew it in 3, but all of those are just old cases with one more dose. In 6 that grew an oxide or a nitride, it grew no metal, but nothing else either. For 7 precursors, its temperatures of decomposition were a mean 219 K from the published ones (42% of the absolute temperature; +162 K with its sign), or 120 K (23%; +40 K) if their carbon can become graphite, against 85 K for guessing their median. Many of the published ones are only upper bounds, and one is disputed. On the old cases, which are no test of the changes, it grew the metal in 19 of the 24 that did (RPBE in 4, and rev-vdW-DF2 in 2 if every adsorbate crowds every other), and wrongly in 3 of the 11 that didn't. It was off by 78 K (16%; +58 K) in 18 lowest reported temperatures of growth, against 47 K for guessing, and by 267 K (50%; +255 K) in 8 of decomposition, or 126 K (24%; +37 K) with graphite, against 86 K. Temperatures outside 50 to 650 °C count as those ends, and without graphite 9 of the 15 precursors didn't decompose below 650 °C. Most of the processes that grew the metal burn the ligands of Ru, Rh or Ir, and none confirms the model's growth from a chloride, or of a silicide or an aluminide.", "Against the tabulated enthalpies of 26 whole reactions of 12 precursors (halides, carbonyls and RuO₄), for each molecule of precursor, the mean absolute error was 1.57 eV (47% of the mean size) in rev-vdW-DF2, 1.59 (47%) in r²SCAN+rVV10, 1.94 (57%) in optB88-vdW and 1.76 (52%) in RPBE. Every one was too far uphill in every method, so the methods' spread doesn't show this error. VASP repeated three of them in all but RPBE, and was a further 0.05 to 0.36 eV uphill (2% to 13% of the error). In rev-vdW-DF2, 93 differences between them of over 0.3 eV (5.1 on average) were 15% off, and 95% had the right sign. So rev-vdW-DF2 missed our pass mark (0.5 eV and 15%). For 3 that burn two precursors' ligands, the mean absolute error was 5.53 eV (8.9% of the mean size) in rev-vdW-DF2, 4.46 (7.1%) in r²SCAN+rVV10, 5.67 (9.1%) in optB88-vdW and 4.88 (7.8%) in RPBE. So rev-vdW-DF2 missed our pass mark (the same).", "Against 15 barriers of small molecules on Ru, Rh, Ir and NiAl, derived from measurements (three are those of functionals that match molecular beams, one of them RPBE), the mean absolute error was 0.41 eV (46% of the mean size) in rev-vdW-DF2, 0.50 (55%) in r²SCAN+rVV10, 0.35 (39%) in optB88-vdW and 0.16 (18%) in RPBE. On average rev-vdW-DF2 put the 7 from the gas 0.56 eV (77%) too low, the 5 splittings on the surface 0.29 eV (31%) too low and the 3 recombinations 0.28 eV (22%) too high. In rev-vdW-DF2, 29 differences between them of over 0.2 eV (0.87 on average) were 58% off, and 86% had the right sign. So rev-vdW-DF2 missed our pass mark (0.2 eV and 25%, with differences under 50% off and 85% right in sign). RPBE met it. Trends between faces are barely tested. No measured case had a halogen, a precursor or a large ligand, or was on Mo or a silicide.", "Against 9 binding energies of H, O and small molecules on Ru, Rh and Ir, derived from measurements, the mean absolute error was 0.33 eV (29% of the mean size) in rev-vdW-DF2, 0.49 (43%) in r²SCAN+rVV10, 0.33 (29%) in optB88-vdW and 0.29 (25%) in RPBE. In rev-vdW-DF2, all of them were too strong. RPBE's error is mostly that of NH₃ and two alkanes, which it binds too weakly or not at all. In rev-vdW-DF2, 7 differences between them of over 0.2 eV (0.61 on average) were 25% off, and 100% had the right sign. So rev-vdW-DF2 missed our pass mark (0.2 eV and 25%, with differences under 50% off and 85% right in sign). Trends between faces are barely tested. No measured case had a halogen, a precursor or a large ligand, or was on Mo or a compound."], "this_network": {"fragments": 63, "steps": {"with a saddle": 111, "with no saddle on their lowest proposed path": 3, "with an estimated top": 3, "dropped, since a fragment of theirs falls apart by itself": 1, "left out for want of a value": 2}, "layers": 17, "left_out": ["CH2* + O* → CH* + OH*", "NH3* + Cl* → NH2* + HCl*"]}, "how_steps_are_given": "Each functional's list is the reaction energy and the barrier (electronic, in eV), and log10 of the rate constant per second at 200, 300 and 400 °C. All are for the bare face, and count from reactants that lie apart, so crowding changes them. A rate is the constant times each reactant's coverage, and a landing's is for one site at its dose's pressure. The bonds and the prefactor are rev-vdW-DF2's, and the prefactor goes with the electronic barrier at 300 °C. The lists of fastest steps rank only scissions, chosen transfers and desorption, and not additions or most other reverse steps, which may be faster.", "cycle": {"simulation": "rev-vdW-DF2's at 250 °C", "outcome": "self-limited growth", "its last cycle's balance for each Rh atom, to two figures, without traces but with side reactions, which an endless supply of gas can make huge": "0.49 [RhCl(CO)2]2(g) + 0.52 O2(g) + 0.14 NH3(g) → Rh(s) + 0.88 CO2(g) + 0.45 Cl2(g) + 1.1 CO(g) + 0.069 N2(g) + 0.1 HCl(g) + 0.15 H2O(g)", "doubt": "For its gases to leave at 250 °C, the model's crowding has to weaken their binding: Cl2's by at least 2.6 eV. On a real face they may stay, or react in another way.", "route": "One closed route along that cycle's net flows, for one unit of Rh. Others run beside it, so its net reaction needn't be the balance. On balance this route takes up no O2 and NH3.", "net": {"reaction": "1/2 [RhCl(CO)2]2(g) → Rh(s) + 1/2 Cl2(g) + 2 CO(g)", "electronic energy, and free energy at 200, 300 and 400 °C with each gas at 1 bar, in eV": {"rev-vdW-DF2": [2.52, 1.08, 0.81, 0.54], "r²SCAN+rVV10": [2.77, 1.33, 1.06, 0.79], "optB88-vdW": [2.53, 1.08, 0.81, 0.54], "RPBE": [2.61, 1.17, 0.89, 0.63]}, "agreement": "The functionals agree on the sign at 300 °C, where they differ by up to 0.25 eV, or 28% of its mean size.", "by_other_methods": {"about": "Enthalpy at 298 K, partly from measurement. The gases and the solid's free atoms are in each method, in Gaussians, with rev-vdW-DF2's vibrations. The atoms condense by their elements' measured enthalpies of sublimation (CRC Handbook, 2000), and a compound forms from its elements in rev-vdW-DF2. It has no spin–orbit coupling, whose lowering of a heavy atom would put deposition further downhill. No rate or simulation uses it. Against the tabulated enthalpies of 12 reductions of gaseous halides and oxides by H₂, the mean absolute error was 0.46 eV (20% of the mean size) in ωB97M-V, 0.55 (23%) in ωB97M(2) and 0.35 (15%) in CCSD(T). So ωB97M-V missed our pass mark (0.5 eV and 15%). On the 26 reactions by which the slabs' methods were checked, the mean absolute error was 0.72 eV (21% of the mean size) in ωB97M-V, 0.85 (25%) in ωB97M(2) and 0.32 (9.4%) in CCSD(T). On the 3 that burn ligands, the mean absolute error was 1.68 eV (2.7% of the mean size) in ωB97M-V, 1.68 (2.7%) in ωB97M(2) and 0.32 (2.1%) in CCSD(T) (on the 1 that gave a value). No scored case had Rh or Ir.", "enthalpy_at_25_°C_eV": {"ωB97M-V": 1.53, "ωB97M(2)": 2.15}}}, "doses": [{"dose": "[RhCl(CO)2]2", "sum": "1/2 [RhCl(CO)2]2(g) → Rh(s) + 2 CO(g) + Cl*", "steps": [{"step": "[RhCl(CO)2]2(g) → 2 RhCl(CO)2*", "times": "1/2", "rev-vdW-DF2": [-4.76, 0.0, 3.6, 3.6, 3.5], "r²SCAN+rVV10": [-5.65, 0.0, 3.6, 3.6, 3.5], "optB88-vdW": [-4.65, 0.0, 3.6, 3.6, 3.5], "RPBE": [-2.03, 0.0, 3.6, 3.5, 2.6]}, {"step": "RhCl(CO)2* → RhCl(CO)* + CO*", "rev-vdW-DF2": [-0.39, 0.29, 10.1, 10.6, 11.0], "r²SCAN+rVV10": [-0.37, 0.31, 9.8, 10.4, 10.8], "optB88-vdW": [-0.37, 0.27, 10.2, 10.7, 11.1], "RPBE": [-0.46, 0.26, 10.4, 10.9, 11.2], "bonds_at_the_saddle": "Rh–C 2.51 Å", "log10_prefactor": 13.1}, {"step": "RhCl(CO)* → RhCl* + CO*", "rev-vdW-DF2": [0.47, 0.49, 7.5, 8.4, 9.0], "r²SCAN+rVV10": [0.51, 0.51, 7.3, 8.2, 8.9], "optB88-vdW": [0.5, 0.53, 7.1, 8.1, 8.7], "RPBE": [0.54, 0.63, 6.1, 7.2, 8.0], "bonds_at_the_saddle": "Rh–O 2.75 Å", "log10_prefactor": 12.7}, {"step": "RhCl* → Rh* + Cl*", "rev-vdW-DF2": [-0.02, 0.23, 10.1, 10.5, 10.8], "r²SCAN+rVV10": [-0.03, 0.24, 10.0, 10.4, 10.8], "optB88-vdW": [0.03, 0.26, 9.7, 10.2, 10.6], "RPBE": [0.07, 0.32, 9.2, 9.7, 10.2], "bonds_at_the_saddle": "Rh–Cl 2.86 Å", "log10_prefactor": 12.5}, {"step": "CO* → CO(g)", "times": "2", "rev-vdW-DF2": [2.1, 2.1, -5.7, -1.9, 0.7], "r²SCAN+rVV10": [2.3, 2.3, -7.8, -3.7, -0.8], "optB88-vdW": [2.0, 2.0, -4.6, -1.0, 1.5], "RPBE": [1.58, 1.58, -0.2, 2.7, 4.6], "log10_prefactor": 16.6}, {"step": "Rh* → Rh(s)", "reaction_energy_eV": {"rev-vdW-DF2": -1.55, "r²SCAN+rVV10": -1.62, "optB88-vdW": -1.47, "RPBE": -1.36}}]}, {"dose": "O2", "sum": "Cl* → 1/2 Cl2(g)", "steps": [{"step": "2 Cl* → Cl2(g)", "times": "1/2", "note": "No minimum was found for Cl2*, whose pieces stand for it.", "rev-vdW-DF2": [4.38, 4.38, -30.0, -22.0, -16.4], "r²SCAN+rVV10": [5.01, 5.01, -36.7, -27.6, -21.2], "optB88-vdW": [4.31, 4.31, -29.2, -21.4, -15.9], "RPBE": [3.31, 3.31, -18.7, -12.7, -8.5], "log10_prefactor": 16.4}]}]}, "competing_reactions": {"fastest_steps_of_each_reactant_and_ligand": {"RhCl(CO)2*": [{"step": "RhCl(CO)2* → RhCl(CO)* + CO*", "values": "as above"}, {"step": "RhCl(CO)2* → Rh(CO)2* + Cl*", "rev-vdW-DF2": [-0.25, 0.23, 10.1, 10.5, 10.8], "r²SCAN+rVV10": [-0.31, 0.25, 9.9, 10.3, 10.7], "optB88-vdW": [-0.15, 0.24, 10.1, 10.5, 10.8], "RPBE": [-0.09, 0.19, 10.5, 10.9, 11.1], "bonds_at_the_saddle": "Rh–Cl 3.29 Å", "log10_prefactor": 12.6}, {"step": "RhCl(CO)2* + H* → Rh(CO)2* + HCl*", "note": "Its lowest proposed path only rose, with no saddle, so the barrier is a lower bound for that path.", "rev-vdW-DF2": [1.27, 0.7], "r²SCAN+rVV10": [1.42, 1.99, -5.5, -1.8, 0.8], "optB88-vdW": [1.28, 1.62, -1.6, 1.5, 3.6], "RPBE": [1.2, 1.36, 1.2, 3.8, 5.5], "log10_prefactor": 15.7}, {"step": "RhCl(CO)2* → RhCl(CO)2(g)", "rev-vdW-DF2": [3.58, 3.58, -19.3, -12.8, -8.3], "r²SCAN+rVV10": [4.14, 4.14, -25.3, -17.7, -12.5], "optB88-vdW": [3.53, 3.53, -18.9, -12.4, -8.0], "RPBE": [1.92, 1.92, -1.7, 1.7, 4.1], "log10_prefactor": 18.6}], "O2*": [{"step": "O2* → 2 O*", "rev-vdW-DF2": [-2.72, 0.09, 12.3, 12.4, 12.5], "r²SCAN+rVV10": [-2.93, 0.15, 11.6, 11.9, 12.0], "optB88-vdW": [-2.72, 0.08, 12.4, 12.5, 12.6], "RPBE": [-2.58, 0.11, 12.0, 12.2, 12.3], "bonds_at_the_saddle": "O–O 1.65 Å", "log10_prefactor": 13.2}, {"step": "O2* → O2(g)", "rev-vdW-DF2": [1.7, 1.7, -1.0, 2.1, 4.2], "r²SCAN+rVV10": [-1.1, 2.0, 4.1], "optB88-vdW": [1.73, 1.73, -1.3, 1.8, 3.9], "RPBE": [0.92, 0.92, 7.3, 8.9, 10.0], "log10_prefactor": 17.0}], "NH3*": [{"step": "NH3* → NH3(g)", "rev-vdW-DF2": [1.14, 1.14, 4.3, 6.2, 7.5], "r²SCAN+rVV10": [1.26, 1.26, 3.0, 5.1, 6.5], "optB88-vdW": [1.13, 1.13, 4.4, 6.2, 7.5], "RPBE": [0.59, 0.59, 10.1, 11.0, 11.6], "log10_prefactor": 16.2}, {"step": "NH3* + O* → NH2* + OH*", "rev-vdW-DF2": [0.42, 1.04, 2.2, 4.0, 5.2], "r²SCAN+rVV10": [0.34, 1.04, 2.1, 3.9, 5.2], "optB88-vdW": [0.44, 1.03, 2.2, 4.0, 5.3], "RPBE": [0.59, 1.06, 1.9, 3.7, 5.0], "bonds_at_the_saddle": "N–H 2.11 Å, H–O 0.99 Å", "log10_prefactor": 13.1}, {"step": "NH3* + NH* → 2 NH2*", "rev-vdW-DF2": [0.42, 1.15, 1.4, 3.3, 4.6], "r²SCAN+rVV10": [0.39, 1.19, 1.0, 4.3], "optB88-vdW": [0.41, 1.15, 1.4, 3.3, 4.6], "RPBE": [0.48, 1.18, 1.1, 3.1, 4.4], "bonds_at_the_saddle": "N–H 1.21 Å, H–N 1.38 Å", "log10_prefactor": 13.4}, {"step": "NH3* → NH2* + H*", "rev-vdW-DF2": [0.13, 1.37, -0.7, 1.6, 3.2], "r²SCAN+rVV10": [0.05, 1.38, -0.8, 1.5, 3.1], "optB88-vdW": [0.19, 1.42, -1.3, 1.1, 2.7], "RPBE": [0.29, 1.52, -2.3, 0.2, 2.0], "bonds_at_the_saddle": "N–H 1.43 Å", "log10_prefactor": 13.6}], "CO*": [{"step": "CO* → CO(g)", "values": "as above"}, {"step": "CO* → C* + O*", "rev-vdW-DF2": [0.96, 2.8, -16.9, -11.8, -8.2], "r²SCAN+rVV10": [0.79, 2.83, -17.2, -12.1, -8.4], "optB88-vdW": [1.0, 2.84, -17.4, -12.2, -8.5], "RPBE": [1.24, 3.04, -19.5, -13.9, -10.0], "bonds_at_the_saddle": "C–O 1.86 Å", "log10_prefactor": 12.8}]}, "the_precursor_alone": {"about": "One dose and purge of the precursor on the clean face at 400 °C, in rev-vdW-DF2's simulation.", "gases_given_off_less_taken_up_per_nm2": {"CO(g)": 460, "RhCl(CO)2(g)": -220, "Cl2(g)": 110, "[RhCl(CO)2]2(g)": -4.0, "Cl(g)": 0.0063}, "left_on_each_nm2": {"Cl*": 7.1}, "doubt": "For its gases to leave at 400 °C, the model's crowding has to weaken their binding: Cl2's by at least 2.1 eV. On a real face they may stay, or react in another way.", "one_of_its_routes": "RhCl(CO)2(g) → Rh(s) + 1/2 Cl2(g) + 2 CO(g)", "steps": [{"step": "RhCl(CO)2(g) → RhCl(CO)2*", "rev-vdW-DF2": [-3.58, 0.0, -1.6, 0.5, 2.0], "r²SCAN+rVV10": [-4.14, 0.0, -2.8, -0.5, 1.1], "optB88-vdW": [-3.53, 0.0, -1.8, 0.4, 1.8], "RPBE": [-1.92, 0.0, 1.5, 3.0, 3.6]}, {"step": "RhCl(CO)2* → RhCl(CO)* + CO*", "values": "as above"}, {"step": "RhCl(CO)* → RhCl* + CO*", "values": "as above"}, {"step": "RhCl* → Rh* + Cl*", "values": "as above"}, {"step": "CO* → CO(g)", "times": "2", "values": "as above"}, {"step": "2 Cl* → Cl2(g)", "times": "1/2", "values": "as above"}, {"step": "Rh* → Rh(s)", "values": "as above"}]}, "by_thermodynamics": {"about": "Each reactant's most favourable overall reaction by itself or with the film, whatever its rate, among the calculated solids and this network's gases, by rev-vdW-DF2's free energy at 300 °C.", "[RhCl(CO)2]2": {"reaction": "[RhCl(CO)2]2(g) → 2 Rh(s) + 2 C(s) + 2 CO2(g) + Cl2(g)", "electronic energy, and free energy at 200, 300 and 400 °C with each gas at 1 bar, in eV": {"rev-vdW-DF2": [-0.03, -0.9, -1.07, -1.24], "r²SCAN+rVV10": [0.23, -0.64, -0.81, -0.98], "optB88-vdW": [0.19, -0.68, -0.85, -1.02], "RPBE": [0.94, 0.07, -0.1, -0.27]}, "agreement": "The functionals agree on the sign at 300 °C, where they differ by up to 0.97 eV, or 137% of its mean size."}, "O2": {"reaction": "Rh(s) + O2(g) → RhO2(s)", "electronic energy, and free energy at 200, 300 and 400 °C with each gas at 1 bar, in eV": {"rev-vdW-DF2": [-2.83, -1.84, -1.65, -1.45], "r²SCAN+rVV10": [-3.03, -2.04, -1.85, -1.66], "optB88-vdW": [-3.05, -2.07, -1.87, -1.68], "RPBE": [-1.83, -0.85, -0.65, -0.46]}, "agreement": "The functionals agree on the sign at 300 °C, where they differ by up to 1.22 eV, or 81% of its mean size."}, "NH3": {"reaction": "NH3(g) → 3/2 H2(g) + 1/2 N2(g)", "electronic energy, and free energy at 200, 300 and 400 °C with each gas at 1 bar, in eV": {"rev-vdW-DF2": [0.84, -0.01, -0.12, -0.24], "r²SCAN+rVV10": [0.99, 0.14, 0.03, -0.09], "optB88-vdW": [0.77, -0.08, -0.19, -0.31], "RPBE": [0.8, -0.05, -0.16, -0.28]}, "agreement": "The functionals disagree on the sign at 300 °C, where they differ by up to 0.22 eV, or 176% of its mean size."}}, "decomposition_in_the_gas": {"method": "Single points in Gaussian bases in our DFT code, on PBE0-D3(BJ) structures, for the single steps that a search with the learned potential OrbMol-v2 found likeliest. Saddles have transition-state theory's rates, and bonds that break without one a ceiling, from rejoining at every collision. The rates are for 10 Pa of the vapour in 100 Pa of N2, and are forward ones alone, so less is lost where the products rejoin. Surfaces, chains and routes of several steps aren't counted, and can be far faster. Against 5 measured rates of silanes' and aluminium alkyls' eliminations at high pressure, the rates were off by a mean factor of 18.1 in ωB97M-V, 19.8 in PBE0-D3(BJ) and 86.0 in r²SCAN-D4. As free-energy barriers, in ωB97M-V, 8 differences between them of over 0.2 eV (0.68 on average) were 29% off, and 100% had the right sign. So ωB97M-V missed our pass mark (tenfold, with differences under 50% off and 85% right in sign). No transition metal's rate was checked, nor the slowing at low pressure. These rates aren't in the simulation.", "[RhCl(CO)2]2": {"fastest_at_400_°C": "Rh2Cl2(CO)4 → Rh2Cl2(CO)3 + CO", "log10 of a ceiling on the calculated channels' forward rate per second at 200, 300 and 400 °C": {"ωB97M-V": [-3.2, 0.6, 3.3], "PBE0-D3(BJ)": [-6.4, -2.0, 1.1], "r²SCAN-D4": [-8.6, -3.8, -0.5], "ωB97M(2)": [-6.1, -1.8, 1.2]}, "notes_on_the_results": {"doubts": ["The splitting of Rh2Cl2(CO)4 isn't counted as decomposition. In ωB97M-V, under 0.1% of the formula units in 10 Pa are single RhCl(CO)2 at 100 °C, and 0.156% at 400 °C. The total lacks their reactions with each other, and the oligomers' own channels, but for a neutral ligand's loss."]}}, "O2": {"fastest_at_400_°C": "O2 → 2 O", "log10 of a ceiling on the calculated channels' forward rate per second at 200, 300 and 400 °C": {"ωB97M-V": [-48.3, -38.7, -32.0], "PBE0-D3(BJ)": [-49.1, -39.4, -32.5], "r²SCAN-D4": [-51.4, -41.2, -34.1], "ωB97M(2)": [-47.9, -38.4, -31.7], "CCSD(T)": [-45.8, -36.6, -30.2]}}, "NH3": {"fastest_at_400_°C": "NH3 → NH2 + H", "log10 of a ceiling on the calculated channels' forward rate per second at 200, 300 and 400 °C": {"ωB97M-V": [-38.2, -29.6, -23.6], "PBE0-D3(BJ)": [-36.8, -28.6, -22.7], "r²SCAN-D4": [-36.3, -28.1, -22.3], "ωB97M(2)": [-38.4, -29.8, -23.8], "CCSD(T)": [-37.9, -29.4, -23.5]}}}}, "simulated_growth": {"about": "Simulated every 25 °C. Growth is the metal's atoms a nm² in the last cycle, and counts from 0.15. It's unlimited, as in chemical vapour deposition, if it's over 30 or if a dose of the precursor by itself still deposits over a quarter as much after 200 to 1,900 s of it, on the shared steps, which lack any traps or routes that this cycle's add. That deposit may then still be changing, by tenfold or more. What one reactant deposits otherwise is named at about that share, and etching is a net loss of the metal. Such rates assume an endless supply of gas. Self-limited growth needn't be saturated, since the cycle may clear the residues that stop a reactant by itself. A window is where growth is self-limited, the metal's share of the deposit is within 9 at.% of the film's, the precursor doesn't go on depositing with its residues, and no foreign solid is named. One is named only if it's favoured at the end of every dose (in unlimited growth, of the precursor's), among the elements and the incomplete set of compounds, nearly all binary, that were calculated. The face also has to hold over one atom a nm² of each of its foreign elements, even if only in whole ligands, so a solid may be favoured within a window too. Of several, the one that gains most for each of its atoms is named, though another may be more stable. Where the cycles swing, and no solid passes that test in all of them, one that passes it in over half of them is named. All four functionals put every checked deposition from a halide, a carbonyl or RuO4 too far uphill, by about half of its enthalpy's mean size, so a lack of growth, or etching, may be false even where they agree.", "doubt": "The precursor's carbon has no sink in the model's main runs, so any that stays shuts the face, and limits the growth by assumption. A lack of deposition by the precursor alone, or a window's upper end, is therefore no sign that it's stable. In the other limit, if its carbon can also become graphite with no barrier, which may be too easy, the precursor alone first goes on depositing at 250 °C in rev-vdW-DF2. Only bare C atoms and chains become graphite, so any other fragments can jam the face, and delay that by over 100 K. RhCl3 (which is assumed to be as volatile as RhI3) or RhO2 leaves as fast as its vapour pressure in the model allows at 475 to 650 °C in rev-vdW-DF2; 550 to 650 °C in r²SCAN+rVV10; 525 to 650 °C in optB88-vdW; 350 to 400 °C in RPBE. That rate is an upper bound, and the pressure can be several powers of ten off, so any etching, onset or end of growth there is unsure. At 250 to 275 °C in r²SCAN+rVV10 the cycles don't settle, but swing, and their mean is given. Such swings need the model's uniform layer, and may not be real. At 200 to 225 °C in rev-vdW-DF2; 250 °C in r²SCAN+rVV10; 200 to 225 °C in optB88-vdW the face grows under a layer of RhCl3*, whose volatility is assumed and whose size is rough, so that growth may be false.", "rev-vdW-DF2": {"outcomes": {"50 to 175 °C": "no growth of Rh, with solid RhO2 favoured", "200 to 275 °C": "self-limited growth", "300 to 650 °C": "unlimited growth"}, "°C": [100, 150, 200, 250, 300, 350, 400], "Rh in a cycle": [0, 0, 0.49, 5.5, 10, 35, 230], "Rh from the precursor alone, with no sink for its carbon": [0.021, 0, 0.0092, 0.24, 3.5, 29, 220], "Rh from the precursor alone, if its residues can form solids, and its carbon graphite, with no barrier": [0.021, 0, 0.0092, 0.24, 3.5, 29, 220], "C left in broken ligands by its first dose": [0, 0, 0, 0, 0, 0, 0], "at_175_°C_where_the_cycles_give_no_growth": {"left_on_each_nm2": {"N*": 8.0, "O*": 8.0, "RhCl3*": 1.2}, "most_limiting_step": "The face is still slowly filling with O, of which the doses remove less than they bring."}}, "r²SCAN+rVV10": {"outcomes": {"50 °C": "no growth of Rh", "75 °C": "no growth of Rh, with solid Rh2O3 favoured", "100 °C": "no growth of Rh, with solid RhO2 favoured", "125 to 200 °C": "no growth of Rh, with solid Rh2O3 favoured", "225 °C": "no growth of Rh", "250 to 350 °C": "self-limited growth", "375 to 650 °C": "unlimited growth"}, "°C": [100, 150, 200, 250, 300, 350, 400], "Rh in a cycle": [0, 0, 0.012, 0.44, 2.7, 9.5, 21], "Rh from the precursor alone, with no sink for its carbon": [0.019, 0, 0, 0.009, 0.17, 2.2, 15], "Rh from the precursor alone, if its residues can form solids, and its carbon graphite, with no barrier": [0.019, 0, 0, 0.009, 0.17, 2.2, 15], "earlier_cycles_that_did_grow_where_the_last_doesn't,_if_ten_or_more": {"50 °C": 14}, "where_the_layer_swings_from_cycle_to_cycle_so_that_the_last_ones'_mean_is_given": "250 to 275 °C", "C left in broken ligands by its first dose": [0, 0, 0, 0, 0, 0, 0], "at_225_°C_where_the_cycles_give_no_growth": {"left_on_each_nm2": {"N*": 8.0, "RhCl3*": 2.6, "O*": 0.53, "Cl*": 0.16}, "most_limiting_step": "2 N* → N2*, in the dose and purge of NH3. Its barrier on the bare face is 2.75 eV. Made ten times faster both ways, it raises the growth a few cycles later from 0.1 to 0.27, the most of 15 tried that pile up no residue. Over the last 20 of 200 more cycles the mean growth is 0.27 with that haste, and 0.1 without."}}, "optB88-vdW": {"outcomes": {"50 to 75 °C": "no growth of Rh", "100 to 175 °C": "no growth of Rh, with solid RhO2 favoured", "200 to 275 °C": "self-limited growth", "300 to 650 °C": "unlimited growth"}, "°C": [100, 150, 200, 250, 300, 350, 400], "Rh in a cycle": [0, 0, 0.36, 4.8, 9.8, 28, 170], "Rh from the precursor alone, with no sink for its carbon": [0, 0, 0.006, 0.18, 2.6, 22, 160], "Rh from the precursor alone, if its residues can form solids, and its carbon graphite, with no barrier": [0, 0, 0.006, 0.18, 2.6, 22, 160], "earlier_cycles_that_did_grow_where_the_last_doesn't,_if_ten_or_more": {"50 °C": 14}, "C left in broken ligands by its first dose": [0, 0, 0, 0, 0, 0, 0], "at_175_°C_where_the_cycles_give_no_growth": {"left_on_each_nm2": {"N*": 8.0, "O*": 7.0, "RhCl3*": 1.4}, "most_limiting_step": "The face is still slowly filling with O, of which the doses remove less than they bring."}}, "RPBE": {"outcomes": {"50 to 75 °C": "no growth of Rh", "100 to 300 °C": "no growth of Rh, with solid RhO2 favoured", "325 to 650 °C": "unlimited growth"}, "°C": [100, 150, 200, 250, 300, 350, 400], "Rh in a cycle": [0, 0, 0, 0, 0, 1500, 2400], "Rh from the precursor alone, with no sink for its carbon": [0.0086, 0.23, 6.5, 89, 540, 1700, 2500], "Rh from the precursor alone, if its residues can form solids, and its carbon graphite, with no barrier": [0.0086, 0.23, 6.5, 89, 540, 1700, 2500], "earlier_cycles_that_did_grow_where_the_last_doesn't,_if_ten_or_more": {"125 °C": 11, "150 °C": 32, "175 °C": 23, "200 °C": 14, "225 °C": 10, "250 °C": 12, "275 °C": 11, "300 °C": 13}, "C left in broken ligands by its first dose": [0, 0, 0, 0, 0, 0, 0], "at_300_°C_where_the_cycles_give_no_growth": {"left_on_each_nm2": {"O*": 8.1, "N*": 5.2}, "most_limiting_step": "NH3* + O* → NH2* + OH*, in the dose and purge of NH3. Its barrier on the bare face is 1.06 eV. Made ten times faster both ways, it raises the growth a few cycles later from -0.0024 to 4e+02, the most of 20 tried that pile up no residue. Over the last 20 of 200 more cycles the mean growth is 4e+02 with that haste, and -0.0024 without."}}, "rev-vdW-DF2, if every adsorbate crowds every other": {"50 to 200 °C": "no growth of Rh, with solid RhO2 favoured", "225 to 250 °C": "self-limited growth", "275 to 325 °C": "no growth of Rh, with solid RhO2 favoured", "350 to 650 °C": "unlimited growth"}, "rev-vdW-DF2, if a metal atom can join or leave the film with one halogen, as at a kink": {"50 to 225 °C": "no growth of Rh, with solid RhO2 favoured", "250 °C": "self-limited growth", "275 to 650 °C": "unlimited growth"}}, "one_simulated_cycle": {"about": "Cycle 9 of rev-vdW-DF2's simulation at 250 °C, on each nm². Only the largest amounts are given.", "doses": [{"dose": "[RhCl(CO)2]2", "gases_given_off_less_taken_up": {"CO(g)": 6.2, "CO2(g)": 4.9, "[RhCl(CO)2]2(g)": -2.7, "RhCl(CO)2(g)": -0.14, "Cl2(g)": 0.072, "N2(g)": 0.066}, "left_after_its_purge": {"N*": 7.6, "RhCl3*": 2.4, "Cl*": 1.1}}, {"dose": "O2", "gases_given_off_less_taken_up": {"Cl2(g)": 2.4, "N2(g)": 0.088}, "left_after_its_purge": {"N*": 7.4, "O*": 5.7, "RhCl3*": 1.0, "Cl*": 0.35}}, {"dose": "NH3", "gases_given_off_less_taken_up": {"H2O(g)": 0.85, "NH3(g)": -0.76, "HCl(g)": 0.57, "N2(g)": 0.23}, "left_after_its_purge": {"N*": 7.7, "O*": 4.9}}]}, "simulated_window_up_to_400_°C": {"rev-vdW-DF2": "200 to 275 °C", "r²SCAN+rVV10": "250 to 350 °C", "optB88-vdW": "200 to 275 °C", "RPBE": "none", "agreement": "The functionals disagree on whether there is one.", "rev-vdW-DF2, if every adsorbate crowds every other": "225 to 250 °C", "rev-vdW-DF2, if the steps whose tops weren't found have no barrier": "200 to 275 °C", "rev-vdW-DF2, if a metal atom can join or leave the film with one halogen, as at a kink": "250 °C", "what the precursor's own deposition leaves of each window if its carbon can also become graphite with no barrier": {"rev-vdW-DF2": "200 to 275 °C", "r²SCAN+rVV10": "250 to 350 °C", "optB88-vdW": "200 to 275 °C"}, "solids_within_a_cycle": "At 250 °C rev-vdW-DF2 favours solid RhO2 after O2, by 0.34 eV an atom. The model keeps such atoms on top, for another dose to remove, so a real film may be less pure, or that solid."}}